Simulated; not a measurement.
{"material": "amorphous Mg₀.₆Zn₀.₄O₀.₈₆N₀.₁ on GaN", "family": "amorphous insulators on GaN and silicon carbide", "design": {"channel": "GaN", "host": "Mg", "guest": "Zn", "share": 0.4, "nitrogen": 0.1}, "what": "one cell of amorphous Mg₀.₆Zn₀.₄O₀.₈₆N₀.₁", "formula": "Mg42Zn28N6O61", "method": "Quenched from the melt with the learned potential PET-MAD, which also gave the vibrations, and relaxed with its cell in r²SCAN (our DFT code). The gap with vibrations is from one snapshot, so its difference from the gap at rest is noisy. A gap is at Γ. It passes over one filled level for every 20 anions, and up to as many empty ones that are spread over fewer than ten atoms. The optical permittivity is from r²SCAN in VASP.", "check_against_measurements": {"summary": "Barriers for holes were compared with 18 photoemission values from three groups, mostly of simple oxides on GaN. A change of insulator within one group's values was 0.63 eV off, against 1.03 eV for predicting no change, but among the metal oxides alone it was hardly better than predicting no change. Barriers for electrons failed the same check (1.6 eV off, no better than no change), and oxynitrides, the interface's own dipole and the other properties are unchecked.", "properties": {"barrier for holes": {"bar": "missed, with an error in a change of 0.63 eV, where 0.5 was allowed and predicting no change gives 1.03", "least_change_taken_as_resolved": "0.65 eV"}}, "failed": {"barrier for electrons": "an error in a change of 1.63 eV, against a bar of 0.50 and 1.60 for predicting no change"}}, "known_limit": "Against 12 measured cases on GaN and SiC, ten of this method's conduction edges were within about 0.8 eV, as often high as low. MgO's was about 3 eV too low, and that of an oxide of Al and Ti 1.5 eV too high. So a change in the barrier for electrons between insulators was no better than predicting none.", "caveats": ["By our own rule, a cell is partly crystallised if its cations' strongest Bragg peak is over half a perfect crystal's. Glassy ones have 0.15 to 0.4 of it, and some lie between.", "The hybrid's gaps of these glasses can miss those of real films by about 2 eV either way. Silica's is 9.9 eV against a measured 8.9 (Afanas'ev and Stesmans, 2000), and MgO's barriers on GaN are 2.3 eV for holes and 0.1 for electrons, against a measured 1.2 and 2.8 (Supardan and colleagues, 2019)."], "quench_ps": 15.3, "partly_crystallised": false, "density_g_cm3": 3.805, "optical_permittivity_zz": 3.547, "gap_ev": {"r2scan": 1.834, "hse06": 2.805, "dielectric_dependent_pbe0": 3.799, "dielectric_dependent_pbe0_with_vibrations": 3.712}, "cations": {"Mg": {"anions_around": 4.238, "median_bond_angstrom": 2.0}, "Zn": {"anions_around": 3.571, "median_bond_angstrom": 1.967}}, "largest_force_left_ev_angstrom": 0.029, "structure_from_learned_potential": {"lattice_angstrom": [[11.958, 0.0, 0.0], [0.0, 11.958, 0.0], [0.0, 0.0, 11.958]], "sites_fractional": [["O", 0.5095, 0.4792, 0.3071], ["Zn", 0.9992, 0.9675, 0.2959], ["O", 0.4027, 0.9163, 0.2873], ["Mg", 0.5958, 0.8173, 0.4931], ["O", 0.2749, 0.0804, 0.5351], ["O", 0.5088, 0.6955, 0.4111], ["O", 0.6398, 0.4354, 0.0354], ["O", 0.2768, 0.246, 0.2863], ["O", 0.9171, 0.7617, 0.0172], ["O", 0.6332, 0.3879, 0.802], ["Zn", 0.3753, 0.6723, 0.4847], ["O", 0.7627, 0.396, 0.2996], ["Zn", 0.0996, 0.708, 0.2139], ["Mg", 0.2977, 0.918, 0.5893], ["Mg", 0.2936, 0.2161, 0.4433], ["Zn", 0.0469, 0.3684, 0.4492], ["O", 0.1781, 0.3997, 0.9429], ["Mg", 0.5149, 0.794, 0.2769], ["N", 0.8239, 0.567, 0.7165], ["Mg", 0.0502, 0.8762, 0.7317], ["O", 0.0722, 0.7186, 0.7627], ["Mg", 0.3871, 0.5781, 0.2454], ["Mg", 0.8921, 0.0257, 0.8802], ["Zn", 0.9186, 0.6168, 0.0832], ["Mg", 0.7168, 0.977, 0.2873], ["Zn", 0.8917, 0.0611, 0.6569], ["Mg", 0.5583, 0.51, 0.9041], ["O", 0.4536, 0.7035, 0.1509], ["Mg", 0.9189, 0.4654, 0.2687], ["O", 0.5904, 0.0381, 0.1833], ["Mg", 0.4157, 0.332, 0.2565], ["Mg", 0.5065, 0.986, 0.6822], ["O", 0.1787, 0.7625, 0.0725], ["Zn", 0.2429, 0.1743, 0.0428], ["Zn", 0.7767, 0.2448, 0.2578], ["O", 0.1131, 0.2424, 0.1201], ["Mg", 0.7903, 0.7474, 0.2929], ["O", 0.7697, 0.9995, 0.5724], ["Zn", 0.1226, 0.8001, 0.4687], ["Zn", 0.4753, 0.4553, 0.4587], ["O", 0.084, 0.6429, 0.4959], ["O", 0.2515, 0.5476, 0.7177], ["Mg", 0.4435, 0.1258, 0.9014], ["O", 0.0201, 0.0034, 0.1267], ["O", 0.3654, 0.7698, 0.8823], ["O", 0.2694, 0.2845, 0.7081], ["O", 0.2514, 0.6656, 0.2898], ["O", 0.895, 0.9158, 0.7588], ["O", 0.0729, 0.0879, 0.3701], ["O", 0.4766, 0.9222, 0.5361], ["Mg", 0.8962, 0.9045, 0.1011], ["Mg", 0.1693, 0.665, 0.6389], ["O", 0.7934, 0.1382, 0.7863], ["Zn", 0.7816, 0.4476, 0.8112], ["Mg", 0.5143, 0.8455, 0.9057], ["Mg", 0.134, 0.4941, 0.8155], ["Mg", 0.6511, 0.2293, 0.7633], ["O", 0.4518, 0.3737, 0.5917], ["Mg", 0.0143, 0.4182, 0.9846], ["Mg", 0.3237, 0.428, 0.0196], ["Mg", 0.1812, 0.3579, 0.2161], ["O", 0.1832, 0.3237, 0.5107], ["Zn", 0.6346, 0.6924, 0.7727], ["O", 0.1147, 0.8463, 0.3133], ["Zn", 0.5495, 0.2934, 0.0292], ["O", 0.612, 0.9215, 0.7865], ["O", 0.3206, 0.5204, 0.4713], ["O", 0.3166, 0.445, 0.1778], ["Mg", 0.4274, 0.9975, 0.1385], ["Mg", 0.6371, 0.5963, 0.3753], ["O", 0.6533, 0.8435, 0.3409], ["O", 0.1307, 0.9163, 0.89], ["O", 0.6038, 0.1677, 0.9375], ["Mg", 0.7486, 0.8889, 0.6887], ["Mg", 0.7914, 0.3601, 0.039], ["O", 0.9517, 0.6436, 0.2568], ["Mg", 0.2939, 0.4211, 0.6105], ["Mg", 0.3733, 0.6222, 0.8044], ["N", 0.4658, 0.1824, 0.4158], ["N", 0.0366, 0.1293, 0.6795], ["O", 0.0306, 0.3874, 0.7338], ["O", 0.03, 0.5756, 0.9262], ["O", 0.8761, 0.3598, 0.9034], ["O", 0.8183, 0.2084, 0.1095], ["Zn", 0.1137, 0.2695, 0.6508], ["Zn", 0.9409, 0.6313, 0.7956], ["N", 0.7796, 0.9682, 0.9937], ["Mg", 0.7437, 0.6237, 0.5793], ["O", 0.4355, 0.9747, 0.9738], ["Mg", 0.1515, 0.9331, 0.0642], ["Mg", 0.0786, 0.7419, 0.9361], ["N", 0.9108, 0.4419, 0.4773], ["Zn", 0.257, 0.2884, 0.8618], ["Zn", 0.6984, 0.0915, 0.0729], ["Zn", 0.4319, 0.0234, 0.4211], ["Zn", 0.5202, 0.2281, 0.5605], ["Mg", 0.3404, 0.6966, 0.0279], ["O", 0.2634, 0.1208, 0.8812], ["O", 0.9967, 0.1432, 0.9197], ["Mg", 0.6341, 0.4455, 0.2029], ["Mg", 0.7492, 0.387, 0.4713], ["Zn", 0.5664, 0.1589, 0.2944], ["Mg", 0.9357, 0.2447, 0.804], ["Zn", 0.1742, 0.1224, 0.25], ["Mg", 0.3279, 0.1328, 0.6886], ["Zn", 0.6049, 0.665, 0.085], ["O", 0.0839, 0.4475, 0.3072], ["O", 0.6847, 0.6246, 0.2159], ["Zn", 0.1136, 0.0812, 0.8245], ["O", 0.909, 0.4589, 0.106], ["Mg", 0.9797, 0.1557, 0.0796], ["O", 0.1138, 0.9084, 0.5851], ["Zn", 0.6808, 0.0347, 0.8742], ["O", 0.3864, 0.2726, 0.9874], ["Mg", 0.1087, 0.0613, 0.5297], ["O", 0.8576, 0.8969, 0.2575], ["O", 0.5208, 0.5813, 0.7507], ["O", 0.6407, 0.5052, 0.5194], ["O", 0.3509, 0.9741, 0.7298], ["Zn", 0.725, 0.1334, 0.5114], ["N", 0.633, 0.7139, 0.9352], ["Mg", 0.9404, 0.6119, 0.4312], ["O", 0.7301, 0.1282, 0.3517], ["O", 0.6717, 0.7589, 0.6306], ["O", 0.6857, 0.2699, 0.5814], ["Mg", 0.5731, 0.4536, 0.6646], ["O", 0.3996, 0.5512, 0.9542], ["O", 0.5609, 0.2863, 0.1907], ["Mg", 0.3013, 0.9235, 0.8719], ["Zn", 0.9286, 0.4624, 0.6333], ["O", 0.7882, 0.664, 0.4318], ["O", 0.5011, 0.1509, 0.7169], ["Mg", 0.1824, 0.5543, 0.3905], ["Zn", 0.2739, 0.8286, 0.2879], ["O", 0.2749, 0.7616, 0.5576], ["O", 0.2621, 0.0381, 0.1327], ["Zn", 0.7568, 0.8102, 0.962]]}, "structure_after_r2scan": {"lattice_angstrom": [[11.411, -0.148, -0.134], [-0.148, 12.334, -0.146], [-0.134, -0.146, 12.134]], "sites_fractional": [["O", 0.5133, 0.4825, 0.2953], ["Zn", 0.0213, 0.9807, 0.2988], ["O", 0.4147, 0.9081, 0.269], ["Mg", 0.6034, 0.8081, 0.4962], ["O", 0.2797, 0.0888, 0.5503], ["O", 0.5075, 0.6931, 0.3968], ["O", 0.6335, 0.4204, 0.0336], ["O", 0.2943, 0.2563, 0.3044], ["O", 0.9159, 0.7611, 0.0378], ["O", 0.6218, 0.3733, 0.7987], ["Zn", 0.3758, 0.6789, 0.486], ["O", 0.7639, 0.3888, 0.2936], ["Zn", 0.093, 0.7176, 0.2123], ["Mg", 0.3095, 0.9219, 0.5937], ["Mg", 0.2488, 0.202, 0.4441], ["Zn", 0.0305, 0.3856, 0.4607], ["O", 0.16, 0.398, 0.9391], ["Mg", 0.5281, 0.7902, 0.2693], ["N", 0.7975, 0.5617, 0.7275], ["Mg", 0.0415, 0.8787, 0.7187], ["O", 0.0608, 0.7296, 0.7518], ["Mg", 0.3864, 0.5862, 0.2432], ["Mg", 0.9478, 0.9881, 0.9032], ["Zn", 0.8613, 0.6358, 0.1195], ["Mg", 0.729, 0.9913, 0.3013], ["Zn", 0.8705, 0.0683, 0.6732], ["Mg", 0.5377, 0.4774, 0.9012], ["O", 0.4571, 0.6988, 0.1457], ["Mg", 0.9161, 0.4753, 0.2672], ["O", 0.6049, 0.0404, 0.1892], ["Mg", 0.4084, 0.3502, 0.2393], ["Mg", 0.5374, 0.0016, 0.6567], ["O", 0.1834, 0.7709, 0.0742], ["Zn", 0.2614, 0.1812, 0.0359], ["Zn", 0.8009, 0.2374, 0.2689], ["O", 0.1291, 0.2339, 0.13], ["Mg", 0.7957, 0.768, 0.3108], ["O", 0.7211, 0.0098, 0.6008], ["Zn", 0.1326, 0.798, 0.4678], ["Zn", 0.4677, 0.4632, 0.4505], ["O", 0.0854, 0.6482, 0.4935], ["O", 0.2376, 0.5404, 0.7092], ["Mg", 0.4599, 0.0612, 0.8695], ["O", 0.0354, 0.0055, 0.1288], ["O", 0.3527, 0.7542, 0.8636], ["O", 0.2642, 0.2938, 0.713], ["O", 0.248, 0.669, 0.289], ["O", 0.8884, 0.9237, 0.7622], ["O", 0.1123, 0.0953, 0.3746], ["O", 0.4749, 0.9072, 0.5352], ["Mg", 0.9033, 0.9042, 0.1152], ["Mg", 0.1663, 0.6656, 0.6406], ["O", 0.7892, 0.16, 0.7853], ["Zn", 0.775, 0.4409, 0.8235], ["Mg", 0.5106, 0.8345, 0.881], ["Mg", 0.1234, 0.4771, 0.8055], ["Mg", 0.6534, 0.2332, 0.7315], ["O", 0.4417, 0.3649, 0.5695], ["Mg", 0.0043, 0.4532, 0.9871], ["Mg", 0.2985, 0.444, 0.0271], ["Mg", 0.1754, 0.3519, 0.2317], ["O", 0.1637, 0.3215, 0.5147], ["Zn", 0.6528, 0.6597, 0.7819], ["O", 0.121, 0.8503, 0.3171], ["Zn", 0.5417, 0.2731, 0.0201], ["O", 0.6045, 0.945, 0.798], ["O", 0.3163, 0.5275, 0.4709], ["O", 0.2974, 0.456, 0.1841], ["Mg", 0.444, 0.9902, 0.1266], ["Mg", 0.6387, 0.595, 0.3645], ["O", 0.6561, 0.8604, 0.3519], ["O", 0.1156, 0.9171, 0.8937], ["O", 0.5893, 0.1395, 0.9565], ["Mg", 0.7337, 0.8861, 0.7037], ["Mg", 0.7935, 0.357, 0.047], ["O", 0.949, 0.6495, 0.2725], ["Mg", 0.2841, 0.4189, 0.6033], ["Mg", 0.3675, 0.6088, 0.8002], ["N", 0.5386, 0.1285, 0.428], ["N", 0.0342, 0.1201, 0.6768], ["O", 0.0073, 0.3746, 0.7279], ["O", 0.0343, 0.5823, 0.9034], ["O", 0.8772, 0.3638, 0.9145], ["O", 0.8282, 0.2138, 0.1146], ["Zn", 0.1009, 0.2631, 0.6517], ["Zn", 0.9347, 0.6341, 0.7818], ["N", 0.8008, 0.9745, 0.9969], ["Mg", 0.7317, 0.6211, 0.5808], ["O", 0.4204, 0.9393, 0.9724], ["Mg", 0.171, 0.9387, 0.0622], ["Mg", 0.0672, 0.7391, 0.9424], ["N", 0.8952, 0.4642, 0.4841], ["Zn", 0.2729, 0.2992, 0.8658], ["Zn", 0.709, 0.088, 0.0757], ["Zn", 0.4688, 0.9896, 0.404], ["Zn", 0.5043, 0.2257, 0.5457], ["Mg", 0.3428, 0.7022, 0.0182], ["O", 0.2801, 0.1322, 0.8752], ["O", 0.0067, 0.1384, 0.9205], ["Mg", 0.6299, 0.4229, 0.1966], ["Mg", 0.739, 0.3849, 0.4639], ["Zn", 0.5567, 0.1671, 0.2832], ["Mg", 0.9337, 0.2456, 0.8223], ["Zn", 0.1977, 0.1258, 0.2392], ["Mg", 0.3312, 0.1419, 0.6977], ["Zn", 0.6053, 0.669, 0.0726], ["O", 0.0753, 0.4426, 0.315], ["O", 0.7023, 0.6514, 0.2072], ["Zn", 0.1249, 0.0992, 0.8143], ["O", 0.8966, 0.4808, 0.1082], ["Mg", 0.9885, 0.1541, 0.0783], ["O", 0.1153, 0.907, 0.5802], ["Zn", 0.7141, 0.0515, 0.8738], ["O", 0.3756, 0.3044, 0.001], ["Mg", 0.1083, 0.0542, 0.5366], ["O", 0.8702, 0.9059, 0.2687], ["O", 0.5186, 0.5596, 0.7535], ["O", 0.6303, 0.505, 0.5094], ["O", 0.3634, 0.978, 0.74], ["Zn", 0.7029, 0.1288, 0.4978], ["N", 0.6348, 0.7232, 0.9299], ["Mg", 0.9313, 0.6208, 0.4379], ["O", 0.7989, 0.1261, 0.3663], ["O", 0.665, 0.7528, 0.6427], ["O", 0.6859, 0.2794, 0.5745], ["Mg", 0.5709, 0.4401, 0.6571], ["O", 0.3897, 0.5512, 0.9536], ["O", 0.5461, 0.2799, 0.1852], ["Mg", 0.2881, 0.8988, 0.8571], ["Zn", 0.9039, 0.4578, 0.6397], ["O", 0.7757, 0.6795, 0.4407], ["O", 0.5051, 0.1531, 0.7016], ["Mg", 0.1759, 0.5613, 0.3842], ["Zn", 0.2803, 0.8237, 0.2797], ["O", 0.2808, 0.763, 0.5705], ["O", 0.2851, 0.0521, 0.1253], ["Zn", 0.7511, 0.8283, 0.965]]}, "run_times": ["r²SCAN and HSE06 on the channel's crystal in our DFT code (4 atoms): 11 s on 16 vCPUs (Intel Xeon).", "melt, quench and vibrations of the glass with PET-MAD, 6 runs (137 atoms): 4,826 to 5,172 s each on 4 vCPUs (AMD EPYC).", "r²SCAN relaxation of the glass in our DFT code, 6 runs (137 atoms): 241 to 617 s each on 16 vCPUs (AMD EPYC, Intel Xeon).", "levels of the glass in our DFT code, once with HSE06 and twice with dielectric-dependent PBE0, 6 runs (137 atoms): 644 to 984 s each on 16 vCPUs (Intel Xeon).", "melt and quench of the insulator on the channel with PET-MAD, 10 runs (323 atoms): 1,481 to 2,427 s each on 16 vCPUs (AMD EPYC).", "r²SCAN relaxation of the stack in our DFT code, 10 runs (413 atoms): 422 to 1,363 s each on 16 vCPUs (Intel Xeon)."]}